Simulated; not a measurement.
{"formula": "Ti8RhCu3", "space_group": "P4/mmm", "property": "orbital make-up of the electronic states", "method": {"name": "r²SCAN, with Löwdin's projections of the states", "program": "our DFT code", "known_error": "In our tests on 61 crystals, our DFT code and VASP agreed within 0.05 eV on a centre and 1 point on a share nine times in ten, but another choice of orbitals often changes a share by 10 to 60% of itself, and typically moves a centre by 0.1 eV, or by 0.3 for an early metal's d and 0.7 for a metal's p."}, "notes": ["Our DFT code projects the states on free atoms' orbitals, made orthogonal by Löwdin's method, and our own script averages over energy, so counts and shares are approximate.", "A shell's centre is the mean energy of the middle 80% of its filled states, over all its element's atoms, and its marks are the means around their 10% and 90% points. Its count includes its share of the bonds, so a formally empty shell has one too.", "Energies are from the Fermi level, and states are counted down to −12 eV, or −17 for Ti 3d. A shell may have gaps between its marks, so its centre is a mean and needn't be a level. Weight in a distant band can pull a mark far out, and the centre too.", "Densities of states are of both spins, and are converged to about 5%, except beside narrow peaks and in dips. Those at the Fermi level are averaged over about 0.1 eV, so beside a steep edge they take in its tail.", "The rest of the states lies in shells that aren't named, such as most elements' outer s, or in no orbital, as between the atoms. Most metals' empty p shells aren't projected on, so their neighbours' counts and shares take in part of that weight."], "structure": {"cell": {"a": 2.979, "c": 20.631}, "sites": [["Ti", "2g", 0, 0, 0.1668], ["Ti", "2g", 0, 0, 0.3291], ["Ti", "2h", 0.5, 0.5, 0.0787], ["Ti", "2h", 0.5, 0.5, 0.4191], ["Rh", "1a", 0, 0, 0], ["Cu", "1b", 0, 0, 0.5], ["Cu", "2h", 0.5, 0.5, 0.2475]], "relaxed_in": "r²SCAN", "starting_structure": "a calculated one, made by putting other elements into a structure from the Materials Project or the Crystallography Open Database and relaxing it with the learned potential PET-OMat"}, "values": {"filled_shells": {"Ti 3d": {"electrons_per_atom": 2.9, "centre_eV": -1.48, "lower_mark_eV": -3.9, "upper_mark_eV": -0.4}, "Rh 4d": {"electrons_per_atom": 8.3, "centre_eV": -3.5, "lower_mark_eV": -4.7, "upper_mark_eV": -1.9}, "Cu 3d": {"electrons_per_atom": 9.7, "centre_eV": -3.52, "lower_mark_eV": -4.1, "upper_mark_eV": -2.5}}, "states_at_the_fermi_level_per_eV_per_atom": 0.42, "mean_states_per_eV_per_atom_in_ranges_from_the_fermi_level": {"−1.5 to 0 eV": 1.07, "−0.3 to 0 eV": 0.47, "0 to 0.3 eV": 0.57, "0 to 1.5 eV": 1.3}, "shares_at_the_fermi_level_percent": {"Ti 3d": 63, "Cu 3d": 4, "Rh 4d": 4, "the rest": 30}, "states_at_the_fermi_level_per_eV_per_atom_of_its_element": {"Ti 3d": 0.4, "Rh 4d": 0.18, "Cu 3d": 0.062}}, "ground_state": {"method": "r²SCAN", "program": "our DFT code", "energy_above_hull_meV_per_atom": 11, "magnetic_order": "none"}, "notes_on_the_results": {"notes": ["Within 1.5 eV of the Fermi level the density of states, per eV and atom and averaged over about 0.1 eV, is highest (2.46) at +1.30 eV. Within 1.5 eV of the Fermi level it is lowest (0.42) at the Fermi level."]}, "run_times": {"this_property": ["Our DFT code, r²SCAN single point with density of states (12 atoms, 432 k-points, 1,936-point k-mesh for the density of states): 28 s on 16 vCPUs (AMD EPYC)."]}}